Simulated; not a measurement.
{"formula": "Sr4Cu3Mn2O4S4", "space_group": "Ibam", "property": "surface energy and work function", "of": {"face": "(0 1 1)", "terminations": ["S, with Sr at 0.20 Å and Cu2O2 at 0.42 Å beneath it as cut", "Mn, with S at 0.71 Å beneath it as cut"]}, "method": {"name": "r²SCAN on a slab", "program": "dft", "known_error": "In our r²SCAN tests on four faces of Fe and Ni, work functions were 0.25 to 1.0 eV too low, and Fe's mean surface energy matched measurement; other magnets' are untested."}, "notes": ["The slab was started in the crystal's magnetic order, and no other was tried at the face.", "The surface stress is rough: in our test on one face of a metal, it went from 0.8 to 1.9 N/m with the mesh and the thickness.", "The moments are sizes, for each element's outermost atoms, however deep those lie. Each is within a sphere whose radius is about 0.4 of its atom's shortest bond, so a change in that bond at the face changes the value by that alone.", "The cut breaks 6.9 Sr–O (2.61 to 2.65 Å), 6.9 Sr–S (3.07 to 3.09 Å), 5.2 Cu–S (2.39 to 2.40 Å), 3.4 Mn–O (1.98 to 2.02 Å), 1.7 Cu–Cu (2.88 Å) and 1.7 Mn–S (2.96 Å) bonds per nm², for the two new faces together.", "The slab's two sides differ, so its energy and stress are their means, and any pair of numbers is in the order of the terminations.", "The slab is bare and stoichiometric. A learned potential (PET-OMat) chose its cut and starting positions, from which r²SCAN relaxed it, with its middle held. A reconstruction may have been missed, and no other thickness was tried.", "The remaining notes are on the crystal's structure and ground state.", "r²SCAN can give a metal moments that are too large, or that the real one lacks, and can choose the wrong order."], "caution": "Some of these results are doubtful; see the notes after them.", "structure": {"cell": {"a": 5.643, "b": 11.289, "c": 17.221}, "sites": [["Sr", "16k", 0.2435, 0.3763, 0.0999], ["Cu", "4a", 0, 0, 0.25], ["Cu", "8g", 0, 0.2553, 0.25], ["Mn", "8j", 0.2453, 0.1259, 0], ["O", "4c", 0, 0, 0], ["O", "4d", 0.5, 0, 0], ["O", "8j", 0.007, 0.7503, 0], ["S", "16k", 0.2419, 0.1271, 0.1718]], "relaxed_in": "r²SCAN", "starting_structure": "a calculated one from the Materials Project", "slab": {"atoms": 136, "thickness_A": 18.9, "surface_cell": {"a": 5.64, "b": 20.59, "gamma": 90.0}}}, "values": {"mean_surface_energy_J_per_m2": 0.88, "work_function_eV": [3.49, 3.67], "mean_tensile_surface_stress_averaged_over_directions_N_per_m": 0.3, "outer_atoms_move_out_from_slab_middle_A": [{"S": -0.1}, {"Mn": -0.16}], "moment_within_spheres_of_topmost_atoms_μB": [{"Mn": 3.03}, {"Mn": 3.8}], "their_moment_within_spheres_in_the_crystal_μB": [{"Mn": 3.62}, {"Mn": 3.62}]}, "ground_state": {"method": "r²SCAN", "program": "dft", "energy_above_hull_meV_per_atom": 21, "magnetic_order": "antiferromagnetic", "kind_of_order_is_decided_in_this_method": false}, "notes_on_the_results": {"notes": ["Relaxing moves Cu atoms by up to 1.4 Å, so the values are of a face that has rearranged, and may no longer end as it was cut.", "The slab has a gap of 0.12 eV, at whose middle the Fermi level is taken.", "Another cut of this face gives 0.86 J/m², as the mean of its two sides.", "The remaining notes are on the crystal's structure and ground state.", "The magnetic order is undecided, since the lowest states are too close to rank with confidence."]}, "run_times": {"this_property": ["The learned potential PET-OMat, first guess at the structure, which DFT may not use (68 atoms): 11 s on 4 vCPUs (AMD EPYC).", "The learned potential PET-OMat, screening and relaxations of candidate slabs, 5 runs: from 8 s (at most 96 atoms) to 10 min (at most 136 atoms, 5 faces) on 16 vCPUs, summing to 15 min.", "r²SCAN relaxation in a fixed cell, 2 runs (68 atoms, spin-polarised, cell with vacuum): 4.7 min (21 k-points, 6 steps) and 18 min (28 k-points, 8 steps) on 16 vCPUs (Intel Xeon).", "r²SCAN relaxation in a fixed cell, 2 runs (136 atoms, 14 k-points, spin-polarised, cell with vacuum): 8.1 min (8 steps) and 33 min (12 steps) on 32 vCPUs.", "r²SCAN single point, 5 runs (68 atoms, spin-polarised): from 3.8 min (40 k-points, cell with vacuum) to 8.0 min (50 k-points, cell with vacuum) on 16 vCPUs (AMD EPYC), summing to 29 min.", "r²SCAN single point, 2 runs (136 atoms, 30 k-points, spin-polarised, cell with vacuum): 20 to 26 min each on 32 vCPUs (Intel Xeon).", "r²SCAN single point with band energies (136 atoms, 30 k-points, bands at 14 k-points, spin-polarised, cell with vacuum): 29 min on 32 vCPUs (Intel Xeon).", "r²SCAN single point with band energies (68 atoms, 40 k-points, bands at 18 k-points, spin-polarised, cell with vacuum): 10 min on 16 vCPUs (Intel Xeon).", "Together these used 82 vCPU-hours.", "These runs were for 4 cuts of its faces together."]}}